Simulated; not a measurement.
{"formula": "BaSn2O3", "space_group": "Pnn2", "property": "elastic stiffness", "method": {"name": "r²SCAN, from the stresses under small strains with the atoms relaxed, at 0 K", "program": "dft", "known_error": "In our tests of r²SCAN on semiconductors and insulators without moments, the bulk modulus was typically 6% from the measured one (167 crystals), and the shear modulus 4%, mostly too high (57)."}, "notes": ["The values leave out spin–orbit coupling."], "caution": "Some of these results are doubtful; see the notes after them.", "structure": {"cell": {"a": 5.822, "b": 10.691, "c": 8.25}, "sites": [["Ba", "2a", 0, 0, 0], ["Ba", "2a", 0, 0, 0.4931], ["Sn", "4c", 0.0041, 0.3203, 0.7409], ["Sn", "4c", 0.0288, 0.3261, 0.2202], ["O", "4c", 0.087, 0.3442, 0.977], ["O", "4c", 0.1229, 0.8618, 0.7579], ["O", "4c", 0.1496, 0.1411, 0.2463]], "relaxed_in": "r²SCAN", "starting_structure": "a calculated one from the Open Quantum Materials Database"}, "values": {"bulk_modulus_GPa": null, "shear_modulus_GPa": null, "young_modulus_GPa": null, "poisson_ratio": null, "elastically_stable": null, "elastic_constants_GPa": null, "density_g_per_cm3": 5.47}, "ground_state": {"method": "r²SCAN", "program": "dft", "energy_above_hull_meV_per_atom": 98, "magnetic_order": "none"}, "notes_on_the_results": {"notes": ["A strain of about 1% moves atoms by up to 0.82 Å, and that cell ends about 4 meV per atom below the relaxed crystal. So the crystal is unstable, or only a small barrier keeps it from a lower structure, and there are no reliable elastic constants. Atoms of the site O1, counting that element's sites in the structure's order, move furthest, one of them roughly along a, under the strain ε₂ = +1%, ε₅ = −1.5% (x along a and y in the plane of a and b).", "A linear fit to the stresses all the same gives, in GPa, C₁₁ = 58.7, C₁₂ = 24.8, C₁₃ = 22.2, C₂₂ = 47.7, C₂₃ = 36.9, C₃₃ = 85.3, C₄₄ = 12.6, C₅₅ = −1.6, C₆₆ = 18.0 (atoms relaxed under strains of about 1%, x along a and y in the plane of a and b). By those the crystal would be mechanically unstable, but such a fit can't show that it is. These numbers may be far off, and don't count as results.", "That fit includes the lower structure's stress, so its numbers aren't this crystal's.", "The remaining notes are on the crystal's structure and ground state.", "Another structure of this formula, one from OQMD in space group C2/c, lies 15 meV per atom below the crystal.", "At its size, the gap in r²SCAN is typically 20 to 40% too narrow, by our tests, and can be under half the real one."]}, "run_times": {"this_property": ["r²SCAN relaxation in a fixed cell for the elastic constants, 6 runs (24 atoms, 54 k-points): from 43 s to 1.8 min (both of those: 8 steps) on 16 vCPUs, summing to 7.0 min."]}}